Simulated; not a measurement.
{"formula": "BaCe2FeS5", "space_group": "I4/mcm", "property": "surface energy and band edges", "of": {"face": "(1 0 1)", "terminations": ["S, with Ce at 1.02 Å and S at 1.41 Å beneath it as cut", "S, with S at 0.08 Å, Ce at 1.12 Å and S at 1.45 Å beneath it as cut"]}, "method": {"name": "r²SCAN on a slab", "program": "dft"}, "notes": ["The cut parts a slightly buckled plane of atoms, and a face that ends in the whole plane can have very different values.", "The cut breaks 9.6 Ce–S (2.97 to 3.12 Å), 8.0 Ba–S (3.38 to 3.40 Å) and 3.2 Fe–S (2.24 to 2.31 Å) bonds per nm², besides 1.6 Ce–Ce (3.62 Å) contacts, for the two new faces together.", "The slab's two sides differ, so its energy and stress are their means, and any pair of numbers is in the order of the terminations.", "The slab is bare and stoichiometric. A learned potential (PET-OMat) chose its cut.", "The remaining notes are on the crystal's structure and ground state.", "r²SCAN leaves the 4f electron of trivalent Ce at the Fermi level, which can make an insulator a metal. A partly filled 4f shell has several states in r²SCAN, and a calculation can end in one that is up to 0.1 eV per atom above the lowest.", "Beside the open 4f shell of trivalent Ce, Eu or Yb, the gap in r²SCAN usually opens at the 4f levels, and was 4 to 8 times too narrow in our tests on five oxides.", "r²SCAN can choose the wrong magnetic order, or give one to a crystal that really has none."], "caution": "Some of these results are doubtful; see the notes after them.", "values": {"mean_surface_energy_J_per_m2": null, "ionisation_energy_eV": null, "electron_affinity_eV": null}, "structure": {"cell": {"a": 7.925, "c": 13.558}, "sites": [["Ba", "4a", 0, 0, 0.25], ["Ce", "8h", 0.1622, 0.6622, 0], ["Fe", "4b", 0, 0.5, 0.25], ["S", "4c", 0, 0, 0], ["S", "16l", 0.149, 0.649, 0.3638]], "relaxed_in": "r²SCAN", "starting_structure": "a calculated one from the Materials Project", "slab": {"atoms": 54, "thickness_A": 20.5, "surface_cell": {"a": 7.93, "b": 8.79, "gamma": 63.3}}}, "ground_state": {"method": "r²SCAN", "program": "dft", "energy_above_hull_meV_per_atom": 6, "magnetic_order": "ferromagnetic", "kind_of_order_is_decided_in_this_method": false}, "notes_on_the_results": {"notes": ["Those differ slightly, which adds to the error of any difference between the runs, and can by itself fail a check.", "As cut, the slab has an electric field inside, from a polar cut or from charge that passes between its sides, and it wasn't relaxed. Another termination of this face needn't have one. Such a field tilts a slab's levels, and makes its energy depend on its thickness. So its figures are unreliable, and none is given as a value.", "The remaining notes are on the crystal's structure and ground state.", "The magnetic order is undecided, since an order that lay near or below parallel spins in rougher runs has no final run on this structure.", "A distortion to a lower symmetry shifts atoms by up to 0.05 Å, which is averaged out in the structure that is given."], "on_the_method": {"known_error": "None applies, since it gives no value."}}, "run_times": {"this_property": ["The learned potential PET-OMat, first guess at the structure, which DFT may not use (18 atoms): 7 s on 4 vCPUs (AMD EPYC).", "The learned potential PET-OMat, screening and relaxations of candidate slabs, 4 runs (at most 96 atoms): from 58 s (1 face) to 5.2 min (12 faces) on 16 vCPUs (AMD EPYC), summing to 9.1 min.", "r²SCAN single point, 27 runs (spin-polarised): from 60 s (18 atoms, 104 k-points) to 36 min (72 atoms, 28 k-points, cell with vacuum) on 16 vCPUs, summing to 4.7 h.", "r²SCAN single point, 11 runs (spin-polarised): from 18 min (36 atoms, 280 k-points) to 55 min (108 atoms, 28 k-points, cell with vacuum) on 32 vCPUs (Intel Xeon), summing to 6.6 h.", "r²SCAN relaxation in a fixed cell, 12 runs (spin-polarised, cell with vacuum): from 2.9 min (54 atoms, 9 k-points, 6 steps) to 30 min (54 atoms, 25 k-points, 5 steps) on 16 vCPUs, summing to 1.9 h.", "r²SCAN relaxation in a fixed cell, 6 runs (15 k-points, spin-polarised, cell with vacuum): from 15 min (72 atoms, 5 steps) to 64 min (108 atoms, 8 steps) on 32 vCPUs (Intel Xeon), summing to 3.5 h.", "HSE06 single point with band energies, 2 runs (18 atoms, 16 k-points, bands at 6 k-points, spin-polarised): 37 to 61 min each on 16 vCPUs (AMD EPYC).", "PBEsol+U single point, with its SCF unconverged (18 atoms, 8 k-points, spin-polarised): 3.6 min on 16 vCPUs (AMD EPYC).", "PBEsol+U single point, with its SCF unconverged (18 atoms, 8 k-points, spin-polarised): 9.1 min on 4 vCPUs (AMD EPYC).", "PBEsol+U single point, 2 runs (18 atoms, 8 k-points, spin-polarised): 3.9 to 12 min each on 4 vCPUs (AMD EPYC).", "PBEsol+U search for the lowest filling of the orbitals (18 atoms, 8 k-points, spin-polarised, light settings): 14 min on 4 vCPUs (AMD EPYC).", "r²SCAN single point with band energies (18 atoms, 16 k-points, bands at 1 k-point, spin-polarised): 11 min on 4 vCPUs (Intel Xeon).", "r²SCAN single point with band energies (18 atoms, 48 k-points, bands at 1 k-point, spin-polarised): 5.2 min on 16 vCPUs (Intel Xeon).", "HSE06 single point, with its SCF unconverged, 8 runs (72 atoms, 6 k-points, spin-polarised, cell with vacuum): 56 to 90 min each on 32 vCPUs (Intel Xeon), summing to 10 h.", "HSE06 single point, with its SCF unconverged, 4 runs (36 atoms, 9 k-points, spin-polarised, cell with vacuum): 9.0 to 20 min each on 16 vCPUs, summing to 61 min.", "r²SCAN single point with band energies, 2 runs (108 atoms, 28 k-points, bands at 17 k-points, spin-polarised, cell with vacuum): 36 to 41 min each on 32 vCPUs (Intel Xeon).", "r²SCAN single point with band energies (54 atoms, 49 k-points, bands at 20 k-points, spin-polarised, cell with vacuum): 14 min on 16 vCPUs (AMD EPYC).", "r²SCAN single point (18 atoms, 80 k-points, spin-polarised): 4.3 min on 16 vCPUs (AMD EPYC).", "r²SCAN single point (18 atoms, 490 k-points, spin-polarised): 36 min on 32 vCPUs (Intel Xeon).", "r²SCAN single point, with its SCF unconverged (18 atoms, 490 k-points, spin-polarised): 19 min on 16 vCPUs (AMD EPYC).", "Together these used 872 vCPU-hours.", "These runs were for 7 cuts of its faces together."]}}